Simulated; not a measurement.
{"formula": "LiSrP3O9", "space_group": "P-1", "property": "surface energy and band edges", "of": {"face": "(0 1 0)", "termination": "O, with O at 0.92 Å, O at 1.12 Å and P at 1.20 Å beneath it as cut"}, "method": {"name": "r²SCAN on a slab, with HSE06 for the band edges that are marked so", "program": "dft", "known_error": "In our tests on ten faces, ionisation energies were on average 0.4 eV off in HSE06 and 0.8 in r²SCAN, and up to 1.1 and 1.7 too low (MgO), and seven faces' affinities 0.3 and 0.4 eV off on average, and up to 0.9 and 1.2; the surface energy is untested."}, "notes": ["The band edges are the crystal's own, and leave out the face's states in the gap.", "The cut isn't flat, but goes round some atoms.", "The cut breaks 8.1 Sr–O (2.57 to 2.62 Å) and 4.0 Li–O (2.02 Å) bonds per nm², for the two new faces together.", "The slab is bare and stoichiometric. A learned potential (PET-OMat) chose its cut and starting positions, from which r²SCAN relaxed it, with its middle held. A reconstruction may have been missed.", "The remaining notes are on the crystal's structure and ground state.", "The gap in r²SCAN is typically 20 to 30% too narrow, by our tests."], "caution": "Some of these results are doubtful; see the notes after them.", "structure": {"cell": {"a": 6.783, "b": 7.196, "c": 7.388, "alpha": 83.48, "beta": 80.36, "gamma": 81.47}, "sites": [["Li", "2i", 0.034, 0.1754, 0.1743], ["Sr", "2i", 0.4834, 0.7721, 0.8487], ["P", "2i", 0.0878, 0.6145, 0.2166], ["P", "2i", 0.2708, 0.8445, 0.4418], ["P", "2i", 0.3501, 0.2858, 0.7668], ["O", "2i", 0.1238, 0.749, 0.0493], ["O", "2i", 0.1459, 0.3555, 0.6905], ["O", "2i", 0.1501, 0.4087, 0.2036], ["O", "2i", 0.181, 0.6715, 0.3849], ["O", "2i", 0.2082, 0.8561, 0.6434], ["O", "2i", 0.2437, 0.014, 0.3089], ["O", "2i", 0.3354, 0.1154, 0.902], ["O", "2i", 0.4329, 0.4408, 0.835], ["O", "2i", 0.4887, 0.2313, 0.5754]], "relaxed_in": "r²SCAN", "starting_structure": "a measured one from the Crystallography Open Database", "slab": {"atoms": 84, "thickness_A": 21.3, "surface_cell": {"a": 6.78, "b": 7.39, "gamma": 99.6}}}, "values": {"surface_energy_J_per_m2": 0.51, "ionisation_energy_eV": 8.66, "electron_affinity_eV": 2.2, "ionisation_energy_hse06_eV": 9.55, "electron_affinity_hse06_eV": 1.91, "gap_at_face_eV": 5.86, "filled_surface_states_above_valence_top_eV": 0.61, "tensile_surface_stress_averaged_over_directions_N_per_m": 0.9, "outer_atoms_move_out_from_slab_middle_A": {"O": 0.04}}, "ground_state": {"method": "r²SCAN", "program": "dft", "energy_above_hull_meV_per_atom": 0, "magnetic_order": "none"}, "notes_on_the_results": {"notes": ["The gap is wider than any in our tests, so the band edges may be off by more than in those."]}, "run_times": {"this_property": ["The learned potential PET-OMat, first guess at the structure, which DFT may not use (28 atoms): 14 s on 4 vCPUs (Intel Xeon).", "The learned potential PET-OMat, screening and relaxations of candidate slabs, 4 runs: from 5.3 min (at most 128 atoms, 1 face) to 24 min (at most 128 atoms, 13 faces) on 16 vCPUs (AMD EPYC), summing to 46 min.", "r²SCAN relaxation in a fixed cell, 8 runs (cell with vacuum): from 32 s (56 atoms, 9 k-points, 10 steps) to 50 s (56 atoms, 9 k-points, 15 steps) on 16 vCPUs, summing to 5.7 min.", "r²SCAN single point, 15 runs: from 5 s (28 atoms, 36 k-points) to 30 s (84 atoms, 9 k-points, cell with vacuum) on 16 vCPUs, summing to 3.9 min.", "r²SCAN single point with band energies, 4 runs (84 atoms, 9 k-points, cell with vacuum): from 52 s to 65 s (both of those: bands at 20 k-points) on 16 vCPUs (AMD EPYC), summing to 3.8 min.", "r²SCAN single point with band energies, 2 runs (28 atoms, bands at 1 k-point): 13 s (16 k-points) and 13 s (3×3×3 k-mesh) on 4 vCPUs.", "HSE06 single point with band energies (28 atoms, 16 k-points, bands at 1 k-point): 24 s on 16 vCPUs (AMD EPYC).", "HSE06 single point, 4 runs (56 atoms, 4 k-points, cell with vacuum): 41 to 51 s each on 16 vCPUs (AMD EPYC), summing to 3.0 min.", "Together these used 17 vCPU-hours.", "These runs were for 4 cuts of its faces together."]}}